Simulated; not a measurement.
{"formula": "CaAl2SiO6", "space_group": "P2/c", "property": "spin–orbit splittings at the band edges", "method": {"name": "r²SCAN with spin–orbit coupling", "program": "dft", "known_error": "In our tests on 11 semiconductors with no atom heavier than tellurium, r²SCAN's split-off energies were typically 5% under the measured ones (in Carrier and Wei, arXiv:cond-mat/0403409), while its gaps are usually too narrow, and its spin splittings have had only one test against measurement (Sakano et al., arXiv:1205.3005)."}, "notes": ["The bands, and so the gap, were made self-consistent with spin–orbit coupling, with no atom moved.", "The crystal has an inversion, which with time reversal keeps every level twofold, so no band's spins are split.", "Coordinates of k are in the reciprocal axes of the conventional cell.", "The remaining notes are on the crystal's structure and ground state.", "The gap in r²SCAN is typically 20 to 30% too narrow, by our tests."], "structure": {"cell": {"a": 5.275, "b": 8.659, "c": 9.599, "beta": 105.65}, "sites": [["Ca", "2e", 0, 0.0575, 0.25], ["Ca", "2f", 0.5, 0.4356, 0.25], ["Al", "2e", 0, 0.6611, 0.25], ["Al", "2f", 0.5, 0.8443, 0.25], ["Al", "4g", 0.3231, 0.1529, 0.0341], ["Si", "4g", 0.1745, 0.3475, 0.4576], ["O", "4g", 0.1185, 0.2759, 0.1046], ["O", "4g", 0.1949, 0.4872, 0.8825], ["O", "4g", 0.2323, 0.1776, 0.8464], ["O", "4g", 0.2638, 0.342, 0.6356], ["O", "4g", 0.303, 0.0212, 0.6164], ["O", "4g", 0.3665, 0.2356, 0.3938]], "relaxed_in": "r²SCAN", "starting_structure": "a calculated one from the Open Quantum Materials Database"}, "values": {"r²SCAN_gap_without_the_coupling_eV": 5.57, "r²SCAN_gap_with_the_coupling_eV": 5.58, "valence_top_at": "near k = (0, 0.33, 0)", "conduction_bottom_at": "Γ", "valence_spin_splitting_meV": 0, "valence_spin_splitting_coefficient_α_eV_Å": 0, "conduction_spin_splitting_meV": 0, "conduction_spin_splitting_coefficient_α_eV_Å": 0}, "ground_state": {"method": "r²SCAN", "program": "dft", "energy_above_hull_meV_per_atom": 21, "magnetic_order": "none"}, "notes_on_the_results": {"notes": ["Without the coupling, neither edge is a threefold level that lies clear of the other bands, so no split-off energy is given."]}, "run_times": {"this_property": ["r²SCAN+SOC single point with band energies (40 atoms, 24 k-points, with a search for the band edges over many further k-points): 30 s on 16 vCPUs (AMD EPYC)."]}}